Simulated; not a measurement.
{"formula": "KLaIn2Br6", "space_group": "R3", "property": "effective masses", "method": {"name": "r²SCAN+rVV10 without spin–orbit coupling or phonons, as the bare bands' conductivity masses, averaged over each edge's carriers at 300 K", "program": "The DFT code and BoltzTraP2 26.3.1"}, "notes": ["A carrier's mass is the harmonic mean over directions.", "The distance to the next band is the least at one k-point, among the states within 0.1 eV of the edge.", "A density-of-states mass gives the effective density of states at 300 K, and can lie under the conductivity mass where a band isn't parabolic.", "Spin–orbit coupling on its heavy atoms can change the masses markedly.", "Values are capped at 50 mₑ. A heavier mass is only rough, and the interpolation's noise can make it far too light.", "Coordinates of k are in the reciprocal axes of the conventional cell.", "The remaining notes are on the crystal's structure and ground state.", "The gap of a halide in r²SCAN+rVV10 is typically 25 to 35% too narrow, by our tests."], "caution": "Some of these results are doubtful; see the notes after them.", "structure": {"cell": {"a": 8.29, "c": 18.925}, "sites": [["K", "3a", 0, 0, 0], ["La", "3a", 0, 0, 0.4824], ["In", "3a", 0, 0, 0.2589], ["In", "3a", 0, 0, 0.7739], ["Br", "9b", -0.0063, 0.3938, 0.2216], ["Br", "9b", 0.0655, 0.6695, 0.0463]], "relaxed_in": "r²SCAN+rVV10", "starting_structure": "a calculated one from the Alexandria database"}, "values": {"electron_mass_mₑ": 48, "electron_masses_by_direction_mₑ": {"in the ab plane": 45, "along c": "over 50"}, "electron_density_of_states_mass_mₑ": 23, "effective_density_of_conduction_states_at_300_K_per_cm3": 2.7e+21, "conduction_bottom_at": "near k = (0.52, −0.26, 1.11)", "distance_to_the_next_conduction_band_eV": 0.05, "hole_mass_mₑ": 3.6, "hole_masses_by_direction_mₑ": {"in the ab plane": 2.5, "along c": 40}, "hole_density_of_states_mass_mₑ": 4.6, "effective_density_of_valence_states_at_300_K_per_cm3": 2.5e+20, "valence_top_at": "Γ", "distance_to_the_next_valence_band_eV": 0.2}, "ground_state": {"method": "r²SCAN+rVV10", "program": "dft", "energy_above_hull_meV_per_atom": 81, "magnetic_order": "none"}, "notes_on_the_results": {"notes": ["Electrons, whose edge lies at a point near k = (0.52, −0.26, 1.11): 44.7 mₑ in the ab plane and 57 along c, with a harmonic mean of 48.3. Their density-of-states mass, with all bands and valleys, is 22.8 mₑ. At the edge's own wavevector, the next band lies 0.08 eV higher. Among the states within 0.1 eV of the edge, that vertical distance falls to about 0.05 eV.", "HSE06 puts the conduction bottom at zone-boundary point k = (0, 0.5, 1), so the electrons' masses may differ from these.", "With spin–orbit coupling the valence top is at a point near k = (0, 0, 0.5), so the holes' masses may differ from these.", "The remaining notes are on the crystal's structure and ground state.", "The crystal's relaxation moved far from the starting structure."], "on_the_method": {"known_error": "We have no test on bands as narrow as its electrons' and holes', whose masses depend strongly on the functional, and whose real carriers often hop as small polarons."}}, "run_times": {"this_property": ["r²SCAN+rVV10 single point with band energies, 2 runs (10 atoms, 3×3×3 k-mesh): 14 s (bands at 1 k-point) and 24 s (bands at 30 k-points) on 4 vCPUs (Intel Xeon).", "r²SCAN+rVV10 single point with band energies, 3 runs (10 atoms, 3×3×3 k-mesh): from 16 s to 33 s (both of those: bands at 320 k-points) on 16 vCPUs, summing to 73 s.", "BoltzTraP2, band interpolation and Boltzmann transport (10 atoms, 11 bands, 182 irreducible k-points): 5 s on 4 vCPUs (AMD EPYC).", "Together these used 22 vCPU-minutes."]}}